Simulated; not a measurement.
{"formula": "MgTa2O6", "space_group": "P4_2/mnm", "property": "point defect", "of": {"defect": "Ta on Mg's site"}, "method": {"name": "DD-RSH-CAM supercell at one k-point, with the atoms held where r²SCAN left them after a search in PBEsol, and corrected for its size", "program": "VASP 6.6.1, with our DFT code for the band gap and the permittivities, and pydefect 0.10.1 for the correction", "known_error": "This sort of defect wasn't checked systematically, but donors' levels deeper than 0.1 eV were 0.4 eV from measured ones on average, and anion vacancies' 0.2 eV."}, "notes": ["Charges from +3 to +1 were calculated, in a supercell of 90 atoms whose images lie 10.3 Å apart. There, at one mean-value k-point, away from Γ, VASP relaxed nine defect structures with PBEsol, and then, with r²SCAN, the best at each charge that the defect held. A relaxation stops, often at its first step in the second functional, once it is predicted to gain under 4 meV more in the first or 8 meV in the second, and that gain is counted. One that runs out of steps may have up to 50 meV left. The size correction (after Kumagai and Oba) uses a static permittivity of 31 to 32 by axis.", "VASP then ran DD-RSH-CAM on four of the defect's structures and on the perfect cell, with the atoms held. Those are the states that were stable in r²SCAN or might become so, and the hybrid hasn't tested any other charge. The valence-band top is the perfect cell's highest level, moved by r²SCAN's step from its k-point to the true top, and the gap of 5.6 eV is DD-RSH-CAM's by our DFT code. These values leave out spin–orbit coupling, which hardly changes the ground state's gap. DD-RSH-CAM's share of exact exchange falls from 100% at short range to 21% at long range, which is the inverse of the crystal's electronic permittivity, and is half way between at 0.3 Å. Where a band edge is made of d levels whose shell isn't full, DD-RSH-CAM's gap can be far too wide: by 1 to 3 eV in the monoxides from MnO to NiO (Liu et al., 2020, J. Phys.: Condens. Matter 32, 015502). In our tests it is 0.7 eV too wide in TiO₂, whose shell is empty, and in LiCoO₂, whose cobalt has no moment, it is 6.5 eV where HSE06 gives 4.2.", "Where Ta has a partly filled d or f shell, its levels are less sure, since its structures and spins are r²SCAN's, and a hybrid too can misplace such a shell.", "Only the nearest neighbours are listed, so longer bonds may be left out.", "The remaining notes are on the crystal's structure and ground state.", "A real form can lie above another if it is made at high pressure or temperature. DFT can also misrank two forms, as r²SCAN puts rutile above anatase, and hcp Co above bcc.", "In a wide-gap oxide of Ti, V, Nb, Ta, Mo or W, the gap in r²SCAN is typically 0 to 15% below the measured edge of absorption, by our tests."], "caution": "Some of these results are doubtful; see the notes after them.", "structure": {"cell": {"a": 4.724, "c": 9.191}, "sites": [["Mg", "2a", 0, 0, 0], ["Ta", "4e", 0, 0, 0.3322], ["O", "4f", 0.3106, 0.3106, 0], ["O", "8j", 0.2977, 0.2977, 0.3244]], "relaxed_in": "r²SCAN", "starting_structure": "a measured one from the Crystallography Open Database"}, "values": {"host_band_gap_eV": 5.56, "stable_charges": [3, 2, 1, 0], "further_charges_may_be_stable": true, "transition_levels": [{"charges": "+3/+2", "above_valence_band_eV": 4.49, "below_conduction_band_eV": 1.07}, {"charges": "+2/+1", "above_valence_band_eV": 4.79, "below_conduction_band_eV": 0.76}, {"charges": "+1/0", "above_valence_band_eV": null, "below_conduction_band_eV": null}]}, "ground_state": {"method": "r²SCAN", "program": "our DFT code", "energy_above_hull_meV_per_atom": 6, "magnetic_order": "none"}, "notes_on_the_results": {"notes": ["As the Fermi level rises through the gap, the defect's charge goes from +3 to +2, then +1, then 0. (+3/+2) lies 4.49 eV above the valence-band top and 1.07 eV below the conduction-band bottom. (+2/+1) lies 4.79 eV above the valence-band top and 0.76 eV below the conduction-band bottom. (+1/0) isn't settled: at a charge of 0, its electron might trap itself in so polar a crystal, and no distortion that would trap it was calculated. It isn't known whether the defect can turn negative.", "Counting from the valence-band top, the study from r²SCAN's energies, in HSE06's gap of 4.4 eV, has (+3/+2) at 3.58 eV; (+2/+1) unsettled at 4.21 eV; (+1/0) not settled. That puts (+3/+2) 0.83 eV below HSE06's conduction-band bottom. That study's energy at a charge of +2 isn't plain r²SCAN's, whose self-interaction tends to spread a carrier. The trapped electron's energy is taken from its orbital, as calculated in the same structure without that carrier.", "At a charge of +3, it has 6 O at 1.98 to 2.01 Å, where Mg had 6 O at 2.08 to 2.11 Å. At a charge of +2, with one unpaired electron and 72% of the atoms' spin on one Ta, it has 6 O at 2.01 to 2.07 Å, where Mg had 6 O at 2.08 to 2.11 Å. At a charge of +1, it has 6 O at 2.02 to 2.09 Å, where Mg had 6 O at 2.08 to 2.11 Å.", "At a charge of +3, DD-RSH-CAM leaves a force of 0.8 eV/Å, net of any in the perfect cell, on an atom, so that state might gain up to some tenths of an eV by relaxing. With self-interaction taken out, the study in r²SCAN traps an electron 0.83 eV from the conduction-band bottom, at a charge of +2. Methods can differ by half an eV or more on such a carrier, even on one structure.", "The remaining notes are on the crystal's structure and ground state.", "The crystal lies 6 meV per atom above another structure of this formula, one built by analogy with a form of CdTa₂O₆, in space group Pbcn."]}, "run_times": {"this_property": ["Our DFT code, r²SCAN DFPT permittivity and Born charges with their ground state (18 atoms, 75 k-points, further k-points of its own for the field's response): 29 s on 4 vCPUs (Intel Xeon 6975P-C).", "Our DFT code, RPA@r²SCAN dielectric matrix at one q-point with its ground state (18 atoms, 4 k-points, 856 empty bands, 150 eV screening cutoff): 18 s on 16 vCPUs (AMD EPYC).", "Our DFT code, DD-RSH-CAM single point (18 atoms, 32 k-points): 27 s on 16 vCPUs (AMD EPYC).", "Our DFT code, DD-RSH-CAM's screened stand-in single point with band energies (18 atoms, 32 k-points, bands at 1 k-point): 32 s on 16 vCPUs (AMD EPYC).", "Our DFT code, r²SCAN single point (18 atoms, 75 k-points): 5 s on 4 vCPUs (Intel Xeon 6975P-C).", "Our DFT code, HSE06 single point with band energies (18 atoms, 32 k-points, bands at 1 k-point): 23 s on 16 vCPUs (AMD EPYC).", "Our DFT code, r²SCAN single point with band energies (18 atoms, 108 k-points, bands at 4 k-points): 11 s on 4 vCPUs (AMD EPYC).", "Our DFT code, r²SCAN DFPT Γ-point phonons, permittivity and Born charges with their ground state (18 atoms, 75 k-points, further k-points of its own for the field's response): 22 s on 16 vCPUs (AMD EPYC).", "pydefect, finite-size charge corrections, 23 runs: 2 to 4 s each on 4 vCPUs, summing to 55 s.", "Its runs, timed or not, include those on the perfect crystal, and the semilocal search for the defect's structures."]}}